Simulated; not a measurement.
{"material": "amorphous Al₃₃Si₃₁Hf₂₄Mg₁₂ oxide", "family": "amorphous high-κ oxides", "design": {"base": "Al", "second": "Si", "second_percent": 31, "third": "Mg", "third_percent": 12, "fourth": "Hf", "fourth_percent": 24, "nitrogen": 0}, "nominal_atomic_percent": {"Al": 12.15, "Hf": 8.84, "Mg": 4.42, "O": 63.17, "Si": 11.42}, "method": "One cell of this glass, which learned potentials quenched from the melt and DFT then relaxed. One cell's values scatter about the glass's. Springs kept the hot anions from pairing. So fast a quench leaves more disorder than a real glass has, and the composition may really crystallise or unmix. VASP then calculated the cells in r²SCAN+rVV10 at one k-point, without spin. A cell counts as relaxed if no force is over 0.15 eV/Å. A learned potential proposes how the ions follow a strain or a field, and directions in which it slides are pinned. That can leave one cell's modulus a fifth too high. The moduli are Voigt's averages, an upper bound. Neighbours are counted within 1.32 times the cation's usual distance to its three nearest anions, and their means are over the cations. The mean bond length averages each kind of bond's median. The formation energy is from the elements' crystals and molecules, whose runs had their own cutoff and k-meshes, with no correction. The electrons' responses are plain r²SCAN's. The spectrum is of independent electrons on a finer mesh, with the empty bands raised by HSE06's shift. Tauc's line is fitted where α is 30,000 to 200,000 per cm, and no gap is given where it ends well below the cells' lowest transitions. The index is at 633 nm, from ε∞ in a finite field, with that spectrum's dispersion.", "check_against_measurements": {"summary": "Against measurements on dense films and bulk glasses of oxides and oxynitrides, this method's mean error, and its root-mean-square error in a change, were: density 1% low and 5% (45 cases); Young's modulus 18% low and 21% (29 cases); index 1% high and 3% (34 cases); dielectric constant κ 3% low and 37% (76 cases); Tauc gap 13% low and 23% (31 cases, and 1 with no value). Over amorphous materials of all sorts, they were 1% high and 2% for 50 bond lengths, and 1% high and 13% for 53 coordination numbers. No formation energy or thermal conductivity was compared.", "properties": {"density": {"bar": "met", "least_change_taken_as_resolved": "12%"}, "Young's modulus": {"bar": "missed, with an error in a change of 21% (23% among films), against a bar of 11% and 64% for predicting no change", "least_change_taken_as_resolved": "26%"}, "refractive index": {"bar": "missed, with an error in a change of 4.1% among films, against a bar of 3.5% and 19% for predicting no change", "least_change_taken_as_resolved": "7%"}, "dielectric constant κ": {"bar": "missed, with an error in a change of 37% (45% among films), against a bar of 15% and 90% for predicting no change", "least_change_taken_as_resolved": "57%"}, "Tauc gap": {"bar": "missed, with an error in a change of 23%, against a bar of 9% and 39% for predicting no change", "least_change_taken_as_resolved": "26%"}, "mean bond length": {"bar": "missed, with an error in a change of 2.7% among films, against a bar of 2% and 22% for predicting no change", "least_change_taken_as_resolved": "4%"}, "mean coordination number": {"bar": "missed, with an error in a change of 13% (15% among films), against a bar of 10% and 69% for predicting no change", "least_change_taken_as_resolved": "17%"}}}, "atoms_in_the_cell": {"Al": 12, "Hf": 9, "Mg": 4, "O": 62, "Si": 11}, "density_g_per_cm3": 4.542, "youngs_modulus_gpa": 106.527, "mean_coordination": 4.833, "mean_bond_length_angstrom": 1.881, "formation_energy_ev_per_atom": -3.234, "static_dielectric_constant": 9.118, "refractive_index": 1.72, "tauc_gap_ev": 5.94, "bulk_modulus_gpa": 85.99, "shear_modulus_gpa": 41.177, "electronic_dielectric_constant": 2.903, "hse06_gap_between_levels_at_gamma_ev": 5.784, "failures": [], "structure_from_the_learned_potential": {"cubic_cell_side_angstrom": 10.721, "positions_angstrom": {"Al": [[8.516, 3.441, 2.307], [4.249, 1.65, 9.156], [1.279, 2.122, 8.796], [2.501, 6.068, 4.912], [9.49, 0.432, 2.775], [6.234, 8.921, 6.624], [10.171, 7.274, 10.565], [5.114, 6.392, 6.697], [0.172, 4.12, 0.536], [5.183, 7.872, 0.553], [9.231, 2.63, 5.086], [7.712, 2.85, 10.495]], "Hf": [[1.615, 0.966, 1.228], [1.112, 9.441, 4.379], [7.187, 3.541, 7.486], [7.482, 5.589, 4.861], [5.537, 2.042, 1.831], [5.104, 5.049, 9.907], [3.781, 2.527, 6.25], [2.363, 6.607, 1.507], [3.622, 9.668, 2.262]], "Mg": [[8.984, 10.252, 5.742], [3.089, 3.419, 0.678], [5.328, 7.581, 3.911], [7.152, 5.84, 1.872]], "O": [[8.416, 9.788, 2.576], [6.37, 5.126, 6.61], [3.952, 6.768, 5.449], [4.577, 5.922, 8.287], [10.653, 1.091, 8.61], [5.741, 5.532, 3.469], [6.955, 3.56, 1.431], [5.572, 9.578, 0.848], [9.987, 7.91, 3.569], [4.308, 3.567, 2.271], [9.139, 6.307, 5.612], [0.511, 3.6, 9.494], [2.515, 1.757, 9.971], [2.044, 0.076, 3.062], [4.573, 3.674, 4.819], [0.735, 5.562, 1.413], [4.931, 9.618, 3.84], [2.418, 9.913, 0.421], [5.09, 2.768, 7.703], [6.123, 6.435, 0.284], [4.581, 9.201, 7.049], [10.307, 0.05, 4.288], [1.061, 6.995, 5.043], [9.277, 3.336, 0.696], [8.994, 2.104, 3.355], [4.574, 0.998, 5.346], [6.936, 1.25, 0.505], [9.031, 7.469, 1.175], [9.568, 8.162, 9.211], [7.68, 9.742, 10.116], [10.046, 5.616, 9.958], [1.223, 7.708, 10.611], [1.316, 2.947, 1.3], [1.794, 2.763, 7.219], [2.26, 9.872, 5.905], [10.252, 8.776, 5.895], [6.289, 1.161, 3.421], [0.59, 5.169, 7.448], [3.039, 5.512, 3.289], [7.378, 7.406, 3.182], [3.348, 0.826, 7.687], [10.697, 3.471, 5.365], [2.099, 8.311, 2.856], [10.487, 0.543, 1.374], [8.44, 4.933, 3.144], [9.037, 4.155, 7.901], [8.075, 1.924, 8.892], [3.906, 0.95, 1.61], [2.383, 4.496, 5.678], [7.818, 3.607, 5.444], [3.721, 7.861, 10.316], [6.905, 4.114, 9.463], [4.71, 2.976, 10.369], [3.399, 5.31, 0.348], [8.745, 10.252, 7.808], [6.861, 10.229, 5.542], [4.372, 7.671, 2.101], [2.326, 9.254, 8.503], [6.307, 7.412, 5.688], [9.011, 1.499, 6.446], [5.351, 0.323, 9.402], [7.117, 8.337, 7.99]], "Si": [[5.696, 0.166, 4.549], [10.207, 7.366, 5.134], [3.171, 9.951, 7.257], [1.044, 4.008, 6.397], [4.413, 4.583, 3.507], [2.394, 8.729, 10.016], [6.376, 10.572, 10.521], [9.179, 1.084, 8.038], [10.314, 4.727, 8.649], [8.682, 8.201, 2.582], [8.307, 9.011, 8.811]]}}, "structure_relaxed_by_dft": {"cubic_cell_side_angstrom": 10.676, "positions_angstrom": {"Al": [[8.48, 3.441, 2.287], [4.254, 1.638, 9.116], [1.29, 2.094, 8.751], [2.491, 6.06, 4.891], [9.423, 0.436, 2.747], [6.209, 8.885, 6.614], [10.132, 7.224, 10.532], [5.094, 6.358, 6.678], [0.173, 4.102, 0.529], [5.167, 7.836, 0.545], [9.186, 2.622, 5.046], [7.68, 2.843, 10.44]], "Hf": [[1.599, 0.958, 1.222], [1.093, 9.393, 4.343], [7.157, 3.494, 7.432], [7.438, 5.576, 4.838], [5.512, 2.046, 1.805], [5.095, 5.018, 9.862], [3.741, 2.53, 6.226], [2.354, 6.582, 1.495], [3.619, 9.637, 2.247]], "Mg": [[8.938, 10.22, 5.709], [3.078, 3.392, 0.673], [5.303, 7.555, 3.895], [7.122, 5.817, 1.86]], "O": [[8.338, 9.758, 2.565], [6.36, 5.111, 6.604], [3.947, 6.747, 5.42], [4.523, 5.883, 8.25], [10.616, 1.064, 8.585], [5.719, 5.515, 3.451], [6.916, 3.581, 1.411], [5.559, 9.54, 0.857], [9.933, 7.906, 3.581], [4.279, 3.545, 2.274], [9.1, 6.271, 5.613], [0.528, 3.576, 9.448], [2.528, 1.765, 9.936], [2.031, 0.077, 3.047], [4.572, 3.673, 4.829], [0.716, 5.545, 1.407], [4.913, 9.579, 3.83], [2.407, 9.877, 0.406], [5.056, 2.757, 7.691], [6.109, 6.408, 0.27], [4.558, 9.161, 7.03], [10.246, 0.058, 4.258], [1.058, 6.987, 5.026], [9.238, 3.311, 0.681], [8.944, 2.1, 3.325], [4.558, 1.0, 5.345], [6.941, 1.247, 0.513], [8.998, 7.443, 1.181], [9.551, 8.106, 9.165], [7.686, 9.694, 10.093], [9.991, 5.574, 9.917], [1.214, 7.669, 10.567], [1.307, 2.938, 1.309], [1.753, 2.735, 7.163], [2.249, 9.833, 5.863], [10.201, 8.755, 5.902], [6.268, 1.17, 3.404], [0.598, 5.162, 7.409], [3.023, 5.494, 3.278], [7.336, 7.372, 3.183], [3.315, 0.825, 7.669], [10.651, 3.477, 5.292], [2.08, 8.269, 2.831], [10.423, 0.516, 1.344], [8.415, 4.925, 3.132], [9.02, 4.094, 7.844], [8.032, 1.901, 8.859], [3.883, 0.951, 1.607], [2.383, 4.482, 5.653], [7.763, 3.581, 5.4], [3.709, 7.831, 10.267], [6.89, 4.103, 9.4], [4.732, 2.936, 10.359], [3.395, 5.277, 0.346], [8.696, 10.194, 7.766], [6.838, 10.195, 5.535], [4.353, 7.636, 2.089], [2.287, 9.204, 8.45], [6.292, 7.386, 5.666], [8.97, 1.504, 6.42], [5.355, 0.31, 9.358], [7.072, 8.279, 7.986]], "Si": [[5.677, 0.175, 4.535], [10.155, 7.345, 5.146], [3.145, 9.91, 7.22], [1.03, 3.997, 6.349], [4.395, 4.565, 3.504], [2.375, 8.687, 9.962], [6.381, 10.525, 10.487], [9.141, 1.066, 8.008], [10.275, 4.697, 8.604], [8.63, 8.176, 2.582], [8.284, 8.952, 8.779]]}}, "run_times": ["melt and quench on the learned potential PET-MAD-S 1.6 (with VASP's single points, to correct its pressure), 6 runs (97 to 103 atoms): 6,711 to 7,433 s each on 4 vCPUs (AMD EPYC).", "r²SCAN+rVV10 relaxation in VASP, 6 runs (97 to 103 atoms): 291 to 388 s each on 16 vCPUs (AMD EPYC, Intel Xeon).", "r²SCAN response to a field in VASP, 4 runs (97 to 103 atoms): 648 to 1,902 s each on 16 vCPUs (AMD EPYC, Intel Xeon).", "r²SCAN+rVV10 force constants in VASP, 4 runs (97 to 103 atoms): 451 to 1,035 s each on 16 vCPUs (AMD EPYC).", "r²SCAN+rVV10 elastic constants in VASP, 6 runs (97 to 103 atoms): 609 to 1,077 s each on 16 vCPUs (AMD EPYC, Intel Xeon).", "HSE06 levels in VASP, 4 runs (97 to 103 atoms): 124 to 182 s each on 16 vCPUs (AMD EPYC, Intel Xeon).", "r²SCAN optical spectrum in VASP, 4 runs (97 to 103 atoms): 557 to 705 s each on 16 vCPUs (AMD EPYC)."]}